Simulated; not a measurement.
{"formula": "PdCrTeO6", "space_group": "P4_2nm", "property": "surface energy and work function", "of": {"face": "(1 1 0)", "termination": "2 O, with O at 0.11 Å beneath it as cut"}, "method": {"name": "r²SCAN on a slab", "program": "dft", "known_error": "In our r²SCAN tests on four faces of Fe and Ni, work functions were 0.25 to 1.0 eV too low, and Fe's mean surface energy matched measurement; other magnets' are untested."}, "notes": ["The slab was started in the crystal's magnetic order, and no other was tried at the face.", "The surface stress is rough: in our test on one face of a metal, it went from 0.8 to 1.9 N/m with the mesh and the thickness.", "The moments are sizes, for each element's outermost atoms, however deep those lie. Each is within a sphere whose radius is about 0.4 of its atom's shortest bond, so a change in that bond at the face changes the value by that alone.", "The cut breaks 3.3 Cr–O (1.97 Å), 3.3 Pd–O (2.06 Å) and 3.3 Te–O (1.93 Å) bonds per nm², for the two new faces together.", "The slab is bare and stoichiometric. A learned potential (PET-OMat) chose its cut and starting positions, from which r²SCAN relaxed it. A reconstruction may have been missed, and no other thickness was tried.", "The values leave out spin–orbit coupling.", "The remaining notes are on the crystal's structure and ground state.", "Without a U, r²SCAN can turn an insulating oxide or halide with moments into a metal.", "r²SCAN can give a metal moments that are too large, or that the real one lacks, and can choose the wrong order."], "caution": "The crystal's structure or ground state is in some doubt; see the notes after the results.", "values": {"surface_energy_J_per_m2": 0.69, "work_function_eV": 6.48, "tensile_surface_stress_averaged_over_directions_N_per_m": 2.1, "outer_atoms_move_out_from_slab_middle_A": {"O": {"least": -0.25, "greatest": -0.08}}, "moment_within_spheres_of_topmost_atoms_μB": {"Cr": {"least": 1.57, "greatest": 2.21}, "Pd": 0.15}, "their_moment_within_spheres_in_the_crystal_μB": {"Cr": 2.36, "Pd": {"least": 0.13, "greatest": 0.81}}}, "structure": {"cell": {"a": 4.61, "c": 9.259}, "sites": [["Pd", "2a", 0, 0, 0], ["Cr", "2a", 0, 0, 0.3319], ["Te", "2a", 0, 0, 0.6664], ["O", "4c", 0.1857, 0.1857, 0.5019], ["O", "4c", 0.1974, 0.1974, 0.8232], ["O", "4c", 0.2018, 0.2018, 0.1731]], "relaxed_in": "r²SCAN", "starting_structure": "a calculated one from the Alexandria database", "slab": {"atoms": 72, "thickness_A": 13.1, "surface_cell": {"a": 6.5, "b": 9.26, "gamma": 90.0}}}, "ground_state": {"method": "r²SCAN", "program": "dft", "energy_above_hull_meV_per_atom": 41, "magnetic_order": "ferrimagnetic", "kind_of_order_is_decided_in_this_method": false}, "notes_on_the_results": {"notes": ["The remaining notes are on the crystal's structure and ground state.", "The magnetic order is undecided, since the lowest states are too close to rank with confidence.", "In its magnetic order, a distortion strains the crystal by up to 0.3% and shifts atoms by up to 0.05 Å, which is averaged out in the structure that is given."]}, "run_times": {"this_property": ["The learned potential PET-OMat, first guess at the structure, which DFT may not use (18 atoms): 11 s on 4 vCPUs (AMD EPYC).", "The learned potential PET-OMat, screening and relaxations of candidate slabs, 4 runs: from 55 s (at most 96 atoms, 1 face) to 5.4 min (at most 96 atoms, 11 faces) on 16 vCPUs (AMD EPYC), summing to 11 min.", "r²SCAN relaxation in a fixed cell, 4 runs (spin-polarised, cell with vacuum): from 4.0 min (36 atoms, 64 k-points, 6 steps) to 12 min (72 atoms, 32 k-points, 8 steps) on 16 vCPUs (Intel Xeon), summing to 31 min.", "r²SCAN single point, 8 runs (spin-polarised): from 2.4 min (18 atoms, 1,008 k-points) to 14 min (72 atoms, 72 k-points, cell with vacuum) on 16 vCPUs (Intel Xeon), summing to 53 min.", "Together these used 25 vCPU-hours.", "These runs were for 4 cuts of its faces together."]}}